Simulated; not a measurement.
{"what": "The passage of one Ta atom through monolayer 1H-WS₂ with no defect.", "series": ["Metals through monolayer 1H-WS₂ with no defect (the metal changes)", "Ta through openings in monolayer 1H-WS₂ (the opening changes)", "Ta through sheets with no defect (the sheet changes)"], "method": "Plane-wave PAW DFT in our DFT code, with a smooth cutoff about 330 eV, Gaussian smearing of 0.01 eV, a dipole correction and a search for lower electronic states at each minimum and top. Structures, and every value that names no other method, are from r²SCAN+rVV10 on Γ alone, at its own lattice constant. The values of HSE06+rVV10, rev-vdW-DF2, RPBE are single points at those structures, and not their own minima or saddles. HSE06's rVV10 has our DFT code's own fitted damping. RPBE has no dispersion. Each value under energies includes the change that r²SCAN+rVV10 gave on a Γ-centred 3×3 k-mesh. The periodic cell is neutral, with one guest, and the sheet free-standing, with no substrate, metal film or field. Energies are static, with no zero-point or thermal terms, and with collinear spin and no spin–orbit coupling.", "search": "The learned potential PET-MAD-S 1.6 proposed the structures: it dropped the atom on up to ten spots of each face (or of one, where they're alike) and put it at 16 random places in the sheet, all within 2.4 Å of the cell's middle, and relaxed 11 ways through, of which 2 had their minima relaxed in DFT. The minima and tops given here were then relaxed in r²SCAN+rVV10, with every atom free and the cell fixed, the tops by a climbing elastic band. The atom was also dropped on any of the usual sites that those lacked in r²SCAN+rVV10 itself. The path is the lowest over all those hops, which may be joined through copies by symmetry. Hops that looked far lower than the highest weren't climbed. No path was tried on which the atom stays behind in place of one of the sheet's, so a lower route may exist.", "lab_check": "The barriers are unchecked, as we found no measured one for a metal's passage through a known opening. Against related measurements, mostly on supported sheets or bulk crystals, r²SCAN+rVV10 missed two of our marks. Taking a top under the free atom's energy plus 0.3 eV as passable, it gave 4 of 5 reported outcomes (3 of them inferred with DFT's help), but not the only one that was blocked, Au at bilayer silica. For K on graphene it gave a binding 46% (0.46 eV) stronger, and a height just over 7% lower, than those on graphite, against marks of 25% and 7%. It met our marks on 6 bond lengths in graphene's holes (1.2% off on average; 4 are EXAFS fits of N-doped carbon powders) and on adatoms' sites and magnetism (5 of 6 right, but not Co's site).", "known_errors": "The search can miss a lower path or minimum. A second one, with other random starts and twice the effort, moved 5 of 58 random cases' barriers by over 0.1 eV: one down by 0.4 eV (53%), and four up by 8 to 14%. Another learned potential led DFT to a barrier over 0.1 eV lower in 2 of 27 (by 4 to 5%), and to such a deeper minimum in 1 of 28 (by 7% of its binding). Cells about twice as large moved 10 barriers by 0.05 eV on average (1.5% of their mean, but 45% of the smallest), and their binding energies by up to 7%, though the cases that depend most on the k-mesh weren't among them. In 4 cases VASP, on the same structures, differed by up to 0.02 eV in the barrier (at most 8%) and up to 0.13 eV in the binding energy (29% of that one).", "definitions": "A minimum counts if the guest has pulled none of the sheet's atoms from its place, or else only where no other was found. A landing is the lowest such one that an atom dropped from that side relaxed into, which can lie within the sheet, or at which the proposed paths stopped at over 2.1 Å from the middle on that side, if the way from there has the same top. A barrier is the path's top over that landing, so it leaves out the energy to get away again afterwards. The binding energy is the free atom's and the empty sheet's, less that of the deepest minimum that counts, which needn't lie on the path. A height is over the sheet's middle plane, as that lies about the atom. The solid metal is bcc Ta.", "empty_sheet": {"cell": "W27S54", "unstrained_lattice_constant_A": 3.17, "faces_are_alike": true, "widest_straight_channel_radius_to_the_nuclei_A": 1.83, "cell_moment_muB": {"r²SCAN+rVV10": 0.0, "HSE06+rVV10": 0.0, "rev-vdW-DF2": 0.0, "RPBE": 0.0}, "highest_filled_and_lowest_empty_level_from_the_upper_vacuum_eV": {"r²SCAN+rVV10": [-5.95, -3.98], "HSE06+rVV10": [-6.19, -3.83]}}, "free_atom_moment_muB": {"r²SCAN+rVV10": 3.0, "HSE06+rVV10": 3.0, "rev-vdW-DF2": 3.0, "RPBE": 3.0}, "outcome": "A trap lies on the path, out of which the atom has to climb about 4.5 eV in r²SCAN+rVV10, more than the barrier from above. In r²SCAN+rVV10 the cell's moment is 5 μB at the upper landing and 1 at the top, so the barrier assumes that the spin changes freely on the way.", "energies": {"barrier_from_above_eV": {"r²SCAN+rVV10": 1.95, "HSE06+rVV10": 1.57, "rev-vdW-DF2": 1.89, "RPBE": 2.37}, "binding_energy_eV": {"r²SCAN+rVV10": 2.94, "HSE06+rVV10": 2.88, "rev-vdW-DF2": 3.01, "RPBE": 2.11}, "top_over_the_free_atom_eV": {"r²SCAN+rVV10": -0.4, "HSE06+rVV10": -0.6, "rev-vdW-DF2": -0.34, "RPBE": 0.82}, "top_over_the_deepest_minimum_eV": {"r²SCAN+rVV10": 2.54, "HSE06+rVV10": 2.29, "rev-vdW-DF2": 2.66, "RPBE": 2.93}, "deepest_minimum_over_the_solid_metal_eV": {"r²SCAN+rVV10": 5.37}, "top_over_the_solid_metal_eV": {"r²SCAN+rVV10": 7.9}}, "landing_from_above": {"nearest_neighbours_A": {"S": [2.39, 2.39, 2.39], "W": [3.06]}, "guest_hirshfeld_moment_muB": 2.83, "guest_bader_charge_e": 0.92, "largest_move_of_a_sheet_atom_A": 0.11, "cell_moment_muB": {"r²SCAN+rVV10": 5.0, "HSE06+rVV10": 5.0, "rev-vdW-DF2": 5.0, "RPBE": 5.0}, "highest_filled_and_lowest_empty_level_from_the_upper_vacuum_eV": {"r²SCAN+rVV10": [-4.55, -3.97], "HSE06+rVV10": [-4.67, -3.74]}}, "top_of_the_path": {"nearest_neighbours_A": {"S": [2.29, 2.36, 2.46, 2.66], "W": [2.54, 2.55, 2.88, 3.14]}, "guest_hirshfeld_moment_muB": 0.17, "guest_bader_charge_e": 1.45, "sheet_bonds_opened": ["S–W from 2.41 to 4.39 Å", "S–W from 2.41 to 3.57 Å", "S–W from 2.41 to 2.95 Å"], "sheet_bonds_made": ["S–W from 3.98 to 2.53 Å", "S–W from 3.98 to 2.61 Å"], "largest_move_of_a_sheet_atom_A": 1.45, "cell_moment_muB": {"r²SCAN+rVV10": 1.0, "HSE06+rVV10": 1.0, "rev-vdW-DF2": 1.0, "RPBE": 1.0}, "highest_filled_and_lowest_empty_level_from_the_upper_vacuum_eV": {"r²SCAN+rVV10": [-5.06, -4.67], "HSE06+rVV10": [-5.36, -4.6]}, "energy_of_bending_the_sheet_alone_eV": 8.86}, "lower_minimum_with_an_atom_of_the_sheet_out_of_its_place": {"under_the_deepest_that_counts_eV": 1.98, "from_the_axis_A": 1.79, "nearest_neighbours_A": {"S": [2.42, 2.42, 2.43, 2.46, 2.58], "W": [2.65, 3.08, 3.13, 3.15, 3.17, 3.24, 3.28]}, "sheet_bonds_opened": ["S–W from 2.41 to 3.79 Å", "S–W from 2.41 to 3.35 Å", "S–W from 2.41 to 4.96 Å", "S–W from 2.41 to 3.70 Å", "S–W from 2.41 to 4.34 Å", "S–W from 2.41 to 4.25 Å"], "sheet_bonds_made": ["S–W from 3.98 to 2.45 Å"]}, "structures": {"about": "Cartesian positions in Å, from r²SCAN+rVV10, of the guest and of 24 of the sheet's atoms about its way.", "cell": [[14.265, 8.236, 0.0], [-14.265, 8.236, 0.0], [0.0, 0.0, 17.0]], "empty": ["W 3.17 1.83 0.00", "S -3.17 3.66 1.56", "S -3.17 3.66 -1.56", "W 0.00 1.83 0.00", "S 1.59 0.92 1.56", "S 1.59 0.92 -1.56", "W -1.58 4.58 0.00", "S 0.00 3.66 1.56", "S 0.00 3.66 -1.56", "W 1.59 4.58 0.00", "S 3.17 3.66 1.56", "S 3.17 3.66 -1.56", "W -1.58 -0.92 0.00", "S 0.00 -1.83 1.56", "S 0.00 -1.83 -1.56", "W 1.59 -0.92 0.00", "W -4.76 -0.92 0.00", "S -3.17 -1.83 1.56", "S -3.17 -1.83 -1.56", "S -4.76 0.92 1.56", "S -4.76 0.92 -1.56", "W -3.17 1.83 0.00", "S -1.58 0.92 1.56", "S -1.58 0.92 -1.56"], "landing_from_above": ["Ta 0.00 1.83 3.10", "W 3.18 1.84 0.01", "S -3.19 3.67 1.57", "S -3.17 3.66 -1.56", "W 0.00 1.83 0.04", "S 1.64 0.88 1.64", "S 1.57 0.92 -1.53", "W -1.60 4.58 0.01", "S 0.00 3.73 1.65", "S 0.00 3.65 -1.53", "W 1.60 4.58 0.01", "S 3.19 3.67 1.57", "S 3.17 3.66 -1.56", "W -1.58 -0.93 0.01", "S 0.00 -1.85 1.57", "S 0.00 -1.83 -1.56", "W 1.58 -0.93 0.01", "W -4.75 -0.91 0.00", "S -3.18 -1.84 1.56", "S -3.16 -1.83 -1.57", "S -4.77 0.91 1.56", "S -4.75 0.92 -1.57", "W -3.18 1.84 0.01", "S -1.64 0.88 1.65", "S -1.57 0.92 -1.53"], "top_of_the_path": ["Ta -1.11 2.04 0.76", "W 3.53 1.53 -0.01", "S -3.11 3.57 1.60", "S -3.19 3.60 -1.50", "W 1.27 2.53 0.01", "S 1.78 0.83 1.63", "S 1.75 0.81 -1.55", "W -1.62 4.78 0.02", "S 0.05 4.03 1.64", "S -0.03 3.81 -1.53", "W 1.56 4.99 -0.06", "S 3.07 3.58 1.45", "S 3.08 3.57 -1.55", "W -1.66 -0.99 0.19", "S 0.03 -1.88 1.64", "S -0.05 -1.76 -1.47", "W 1.61 -0.99 0.06", "W -4.86 -0.96 0.01", "S -3.33 -1.95 1.61", "S -3.18 -1.81 -1.50", "S -5.01 0.81 1.63", "S -4.92 0.82 -1.64", "W -3.53 1.69 0.04", "S -1.93 0.48 2.21", "S -1.66 0.93 -1.24"]}, "run_times": ["relaxation with r²SCAN+rVV10 in our DFT code (3 atoms): 5 s on 8 vCPUs (AMD EPYC).", "starting structures, relaxed by the learned potential PET-MAD-S 1.6 (81 atoms): 47 s on 4 vCPUs (AMD EPYC).", "r²SCAN+rVV10 relaxations in our DFT code, with searches for lower electronic states, 19 runs (81 to 82 atoms): 54 to 894 s each on 16 vCPUs (AMD EPYC).", "a search for resting places and paths, by the learned potential PET-MAD-S 1.6 (82 atoms): 2,436 s on 8 vCPUs (AMD EPYC).", "r²SCAN+rVV10 climbing elastic band in our DFT code, with a search for lower electronic states at its top, 3 runs (82 atoms): 1,119 to 2,032 s each on 16 vCPUs (AMD EPYC).", "single points in our DFT code, with searches for lower electronic states, by r²SCAN+rVV10, rev-vdW-DF2, RPBE, 5 runs (1 to 82 atoms): 50 to 714 s each on 16 vCPUs (AMD EPYC).", "HSE06+rVV10 single point in our DFT code, started from r²SCAN+rVV10's, with searches for lower electronic states, 5 runs (1 to 82 atoms): 14 to 39 s each on one H200.", "single points in our DFT code, with searches for lower electronic states, by r²SCAN+rVV10 (81 atoms): 169 s on 16 vCPUs (AMD EPYC).", "r²SCAN+rVV10 relaxation of the solid metal in our DFT code (1 atoms): 18 s on 8 vCPUs (AMD EPYC)."]}